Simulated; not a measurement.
{"formula": "ThRuH6", "space_group": "R-3m", "property": "spin–orbit splittings at the band edges", "method": {"name": "r²SCAN with spin–orbit coupling", "program": "dft", "known_error": "In our tests on 11 semiconductors with no atom heavier than tellurium, r²SCAN's split-off energies were typically 5% under the measured ones (in Carrier and Wei, arXiv:cond-mat/0403409), while its gaps are usually too narrow, and its spin splittings have had only one test against measurement (Sakano et al., arXiv:1205.3005)."}, "notes": ["The bands, and so the gap, were made self-consistent with spin–orbit coupling, with no atom moved.", "The crystal has an inversion, which with time reversal keeps every level twofold, so no band's spins are split.", "Coordinates of k are in the reciprocal axes of the conventional cell.", "The remaining notes are on the crystal's structure and ground state.", "The gap in r²SCAN is typically 20 to 30% too narrow, by our tests."], "structure": {"cell": {"a": 4.522, "c": 11.569}, "sites": [["Th", "3a", 0, 0, 0], ["Ru", "3b", 0, 0, 0.5], ["H", "18h", 0.1544, 0.8456, 0.2453]], "relaxed_in": "r²SCAN", "starting_structure": "a calculated one from the Alexandria database"}, "values": {"r²SCAN_gap_without_the_coupling_eV": 2.39, "r²SCAN_gap_with_the_coupling_eV": 2.4, "valence_top_at": "near k = (0, 0.31, 1.11)", "conduction_bottom_at": "near k = (0, 0.28, 0.12)", "valence_spin_splitting_meV": 0, "valence_spin_splitting_coefficient_α_eV_Å": 0, "conduction_spin_splitting_meV": 0, "conduction_spin_splitting_coefficient_α_eV_Å": 0}, "ground_state": {"method": "r²SCAN", "program": "dft", "energy_above_hull_meV_per_atom": 0, "magnetic_order": "none"}, "notes_on_the_results": {"notes": ["Without the coupling, neither edge is a threefold level that lies clear of the other bands, so no split-off energy is given."]}, "run_times": {"this_property": ["r²SCAN+SOC single point with band energies (8 atoms, 5×5×5 k-mesh, with a search for the band edges over many further k-points): 8 s on 16 vCPUs (Intel Xeon)."]}}